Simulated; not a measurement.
{"formula": "CrW2Se4S2", "space_group": "Pc", "property": "Bader charges", "method": {"name": "r²SCAN+rVV10, with Bader's analysis of the density", "program": "our DFT code", "known_error": "In our tests on over 100 crystals, our DFT code's and VASP's mean charges of an element differed by 0.01 e in the median, and by about 0.3 e at most, in perchlorates, where our DFT code's match a calculation with all the electrons."}, "notes": ["A Bader charge is not an oxidation state: in a salt it's usually smaller, and in an alloy it also counts how the atoms share the space.", "Our own script averages the atoms' charges, and gives any maximum of the density on a bond between two like atoms of a non-metal or metalloid to those atoms.", "Electrons between the atoms, as in an electride, count as an atom's unless the density has a maximum there.", "The values leave out spin–orbit coupling.", "The remaining notes are on the crystal's structure and ground state.", "Without a U, r²SCAN+rVV10 can turn an insulating sulfide or selenide with moments into a metal, as r²SCAN did GaV₄S₈ in our tests, though most such metals had no gap in HSE06 either.", "r²SCAN+rVV10 can give a metal moments that are too large, or that the real one lacks, and can choose the wrong order."], "structure": {"cell": {"a": 19.093, "b": 3.265, "c": 5.65, "beta": 95.67}, "sites": [["Cr", "2a", 0, 0.2468, 0], ["W", "2a", 0.326, 0.25, 0.7767], ["W", "2a", 0.672, 0.25, 0.5588], ["Se", "2a", 0.2377, 0.2499, 0.4138], ["Se", "2a", 0.4142, 0.25, 0.4727], ["Se", "2a", 0.5838, 0.25, 0.8627], ["Se", "2a", 0.7604, 0.2499, 0.9217], ["S", "2a", 0.0747, 0.2537, 0.6917], ["S", "2a", 0.9252, 0.2535, 0.6417]], "relaxed_in": "r²SCAN+rVV10", "starting_structure": "a calculated one from the Alexandria database"}, "values": {"mean_charges_e": {"Cr": 1.33, "W": 1.16, "Se": -0.57, "S": -0.7}, "mean_basin_volumes_Å3": {"Cr": 9.4, "W": 14.0, "Se": 23.2, "S": 22.5}}, "ground_state": {"method": "r²SCAN+rVV10", "program": "our DFT code", "energy_above_hull_meV_per_atom": 111, "magnetic_order": "antiferromagnetic"}, "notes_on_the_results": {"notes": ["The remaining notes are on the crystal's structure and ground state.", "The crystal's structure is within 0.1 Å of space group R3m.", "The crystal's relaxation began in space group P3m1 with 9 atoms in the primitive cell, and didn't keep that symmetry.", "The ground state's Fermi level lies about 0.7 eV below a gap of about 0.6 eV, with 4 holes between them for every 36 atoms."]}, "run_times": {"this_property": ["Our DFT code, r²SCAN+rVV10 single point with Bader charges (36 atoms, 256 k-points, spin-polarised): 27 min on 16 vCPUs (Intel Xeon)."]}}